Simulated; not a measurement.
{"formula": "BaSe", "space_group": "Fm-3m", "property": "relaxed structure and ground state", "method": {"name": "r²SCANh", "program": "dft", "in_general": "The crystal is relaxed with density functional theory in a plane-wave PAW code, using r²SCANh, a hybrid of r²SCAN with a tenth of exact exchange, with spin. DFT starts from a learned potential's guess (PET-MAD or PET-OMat) where that lies near the starting structure, and from the starting structure too where the guess goes far. A few collinear magnetic orders are tried wherever a moment survives, and the relaxation keeps the starting symmetry unless such an order lowers it. All this is at 0 K, for perfectly ordered crystals, without zero-point energy, spin–orbit coupling, a Hubbard U or long-range dispersion forces. Here r²SCAN relaxes each crystal first and searches its magnetic orders. r²SCANh then relaxes it again on a coarser k-mesh, and its energy is corrected to the usual mesh by the change that r²SCAN shows between the two. That leaves an error of about 2 meV per atom in an insulator, and up to 20 in a metal. Where both functionals give a crystal no moments and a gap of over 0.15 eV, and r²SCAN shows that the coarser mesh displaces its structure, that is corrected in the same way."}, "structure": {"cell": {"a": 6.644}, "sites": [["Ba", "4a", 0, 0, 0], ["Se", "4b", 0.5, 0.5, 0.5]], "relaxed_in": "r²SCANh", "starting_structure": "a measured one from the Crystallography Open Database", "before_relaxation": {"space_group": "Fm-3m", "cell": {"a": 6.6}, "sites": [["Ba", "4a", 0, 0, 0], ["Se", "4b", 0.5, 0.5, 0.5]]}}, "values": {"volume_Å3_per_atom": 36.66, "density_g_per_cm3": 4.9, "formation_energy_eV_per_atom": -2.444, "band_gap_eV": 2.92, "least_direct_gap_eV": 3.14, "magnetic_order": "none"}, "measured": ["Measured at an unlisted temperature: a = 6.600 Å (Wyckoff, Crystal Structures, volume 1, 1963; COD 9008601). The relaxed volume is 2.0% larger."], "notes_on_the_results": {"notes": ["Relaxed BaSe: space group Fm-3m, 2 atoms in the primitive cell, 36.66 Å³ per atom, 4.90 g/cm³", "Neighbours: Ba has 6 Se at 3.32 Å [BaSe₆ octahedron]. Se has 6 Ba at 3.32 Å.", "Formation energy: −2.444 eV per atom, from bcc Ba (space group Im-3m) and trigonal Se (space group P3_121).", "Magnetism: no moments.", "r²SCAN had relaxed the crystal to 36.71 Å³ per atom.", "Band gap (r²SCANh): 2.92 eV, indirect, from Γ to X. The least direct gap is 3.14 eV, at X. On this structure r²SCAN's gap is 2.38 eV, and its least direct gap is 2.59 eV."]}, "run_times": {"this_calculation": ["r²SCAN single point, 3 runs (2 atoms): from 1 s (4×4×4 k-mesh) to 6 s (8×8×8 k-mesh) on 4 vCPUs (Intel Xeon), summing to 10 s.", "r²SCAN relaxation, 2 runs (2 atoms): 4 s (5×5×5 k-mesh, 4 steps) and 4 s (8×8×8 k-mesh, 3 steps) on 4 vCPUs (Intel Xeon).", "r²SCANh relaxation (2 atoms, 4×4×4 k-mesh, 3 steps): 25 s on 16 vCPUs (Intel Xeon).", "r²SCAN single point with band energies, 3 runs (2 atoms, 5×5×5 k-mesh): from 1 s (bands at 47 k-points) to 3 s (bands at 11 k-points) on 4 vCPUs (Intel Xeon), summing to 5 s.", "r²SCANh single point with band energies (2 atoms, 5×5×5 k-mesh, bands at 2 k-points): 15 s on 16 vCPUs (Intel Xeon).", "Together these used 12 vCPU-minutes."]}}